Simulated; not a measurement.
{"formula": "Ca2ZnWO6", "space_group": "C2/m", "property": "spin–orbit splittings at the band edges", "method": {"name": "r²SCAN with spin–orbit coupling", "program": "dft", "known_error": "In our tests on 11 semiconductors with no atom heavier than tellurium, r²SCAN's split-off energies were typically 5% under the measured ones (in Carrier and Wei, arXiv:cond-mat/0403409), while its gaps are usually too narrow, and its spin splittings have had only one test against measurement (Sakano et al., arXiv:1205.3005)."}, "notes": ["The bands, and so the gap, were made self-consistent with spin–orbit coupling, with no atom moved.", "The crystal has an inversion, which with time reversal keeps every level twofold, so no band's spins are split.", "Coordinates of k are in the reciprocal axes of the conventional cell.", "The remaining notes are on the crystal's structure and ground state.", "In a wide-gap oxide of Ti, V, Nb, Ta, Mo or W, the gap in r²SCAN is typically 0 to 15% below the measured edge of absorption, by our tests.", "With spin–orbit coupling a gap in r²SCAN is usually too narrow, so it needn't be nearer the real one than the gap without."], "structure": {"cell": {"a": 9.498, "b": 5.493, "c": 5.497, "beta": 125.02}, "sites": [["Ca", "4i", 0.2499, 0, 0.7313], ["Zn", "2a", 0, 0, 0], ["W", "2d", 0, 0.5, 0.5], ["O", "4i", 0.2648, 0, 0.1642], ["O", "8j", 0.0551, 0.2567, 0.3168]], "relaxed_in": "r²SCAN", "starting_structure": "a calculated one from the Alexandria database"}, "values": {"r²SCAN_gap_without_the_coupling_eV": 3.34, "r²SCAN_gap_with_the_coupling_eV": 3.23, "valence_top_at": "zone-boundary point k = (1, 0, −0.5)", "conduction_bottom_at": "zone-boundary point k = (1, 0, 0)", "valence_spin_splitting_meV": 0, "valence_spin_splitting_coefficient_α_eV_Å": 0, "conduction_spin_splitting_meV": 0, "conduction_spin_splitting_coefficient_α_eV_Å": 0}, "ground_state": {"method": "r²SCAN", "program": "dft", "energy_above_hull_meV_per_atom": 40, "magnetic_order": "none"}, "notes_on_the_results": {"notes": ["Without the coupling, the conduction edge at the zone-boundary point k = (0, 0, 0.5) has three levels within 450 meV. With it, the second pair of levels there lies 305 meV higher than the first, and the third 703 meV higher. The closest fit to one threefold level has a split-off energy of 457 meV, with the reverse of the coupling's sign in p orbitals. That doesn't count as a value, since levels so far apart may be unrelated, and fit by chance.", "Without the coupling, the valence edge isn't a threefold level that lies clear of the other bands, so it gets no split-off energy."]}, "run_times": {"this_property": ["r²SCAN+SOC single point with band energies (10 atoms, 72 k-points, with a search for the band edges over many further k-points): 11 s on 16 vCPUs (AMD EPYC)."]}}